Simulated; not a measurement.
{"material": "amorphous Hf₀.₉Si₀.₁O₁.₄₅N₀.₃₆ on 4H-SiC", "family": "amorphous insulators on GaN and silicon carbide", "design": {"channel": "4H-SiC", "host": "Hf", "guest": "Si", "share": 0.1, "nitrogen": 0.2}, "what": "band alignment of amorphous Hf₀.₉Si₀.₁O₁.₄₅N₀.₃₆ on 4H-SiC(0001)", "method": "The line-up is the mean of 9 stacks in r²SCAN, and the insulator's edges are the median of 5 vibrating cells in dielectric-dependent PBE0. All were quenched with the learned potential PET-MAD. The channel's edges are HSE06's, with spin–orbit coupling. The code is our DFT code, but for the channel's lattice and spin–orbit shift and the permittivity, which are VASP's. The interfaces are abrupt, with no interlayer. A stack has a gap if r²SCAN gives it over 0.3 eV at its one k-point. The others are averaged in, and the barriers are unsound if they are the majority. VASP is version 6.6.1, in our patched build r9 for the channel, and its unpatched build for the permittivity. Stacks and cells of the glass are tested by their structures, with limits of our own, and those that fail are left out of the means. A stack fails if no chain of bonds leads through its insulator, if it holds a molecule of N₂, or if it partly crystallised. A cell of the glass fails for either of the last two reasons, and also counts as partly crystallised if neighbouring cations' bond-order vectors q₆ overlap by over 0.5 on average. One with a bond between two anions is also run in r²SCAN on 2×2×2 k-points, and fails unless it has a gap of at least 0.5 eV there. Any that fail several tests are counted under only one. The method's own check against measurements was made without these tests. The optical permittivity is from r²SCAN in VASP.", "check_against_measurements": {"summary": "Barriers for holes were compared with 18 photoemission values from three groups, mostly of simple oxides on GaN. A change of insulator within one group's values was 0.63 eV off, against 1.03 eV for predicting no change, but among the metal oxides alone it was hardly better than predicting no change. Barriers for electrons failed the same check (1.6 eV off, no better than no change), and oxynitrides, the interface's own dipole and the other properties are unchecked.", "properties": {"barrier for holes": {"bar": "missed, with an error in a change of 0.63 eV, where 0.5 was allowed and predicting no change gives 1.03", "least_change_taken_as_resolved": "0.65 eV"}}, "failed": {"barrier for electrons": "an error in a change of 1.63 eV, against a bar of 0.50 and 1.60 for predicting no change"}}, "known_limit": "Against 12 measured cases on GaN and SiC, ten of this method's conduction edges were within about 0.8 eV, as often high as low. MgO's was about 3 eV too low, and that of an oxide of Al and Ti 1.5 eV too high. So a change in the barrier for electrons between insulators was no better than predicting none.", "caveats": ["By our own rule, a cell is partly crystallised if its cations' strongest Bragg peak is over half a perfect crystal's. Glassy ones have 0.15 to 0.4 of it, and some lie between.", "The hybrid's gaps of these glasses can miss those of real films by about 2 eV either way. Silica's is 9.9 eV against a measured 8.9 (Afanas'ev and Stesmans, 2000), and MgO's barriers on GaN are 2.3 eV for holes and 0.1 for electrons, against a measured 1.2 and 2.8 (Supardan and colleagues, 2019)."], "against_photoemission": "This very pair wasn't compared. In the check's HfO₂ on 4H-SiC, the insulator's conduction edge over the channel's valence edge is 0.23 eV above one group's measured value, and the barrier for holes is 0.57 eV above one group's measured value. Nitrogen moves the valence edge, and this design may miss by another amount.", "percent_of_stacks_with_a_gap": 100.0, "channel_gap_ev": 3.137, "values": {"electron_barrier_ev": 0.575, "hole_barrier_ev": 1.314, "insulator_gap_ev": 5.027, "density_g_cm3": 8.566, "optical_permittivity": 4.418}, "standard_errors_of_sampling": {"electron_barrier_ev": 0.136, "hole_barrier_ev": 0.135, "insulator_gap_ev": 0.072, "density_g_cm3": 0.05, "optical_permittivity": 0.03}, "tests_of_the_structures": {"stacks": {"calculated": 10, "passed": 9, "partly_crystallised": 1}, "cells_of_the_glass": {"calculated": 6, "passed": 5, "partly_crystallised": 1}}, "definitions": "The barrier for holes is the channel's valence edge less the insulator's, and that for electrons is the insulator's conduction edge less the channel's. By our own rule, the glass's valence edge passes over one filled level for every 20 anions, which in oxides usually puts it 0.2 to 0.7 eV under the highest, and with nitrogen can put it further. Its conduction edge passes over up to as many empty levels that are spread over fewer than ten atoms.", "run_times": ["r²SCAN and HSE06 on the channel's crystal in our DFT code (8 atoms): 8 s on 16 vCPUs (Intel Xeon).", "melt, quench and vibrations of the glass with PET-MAD, 6 runs (107 atoms): 871 to 2,624 s each on 4 vCPUs (AMD EPYC, Intel Xeon).", "r²SCAN relaxation of the glass in our DFT code, 6 runs (107 atoms): 244 to 1,054 s each on 16 vCPUs (AMD EPYC, Intel Xeon).", "levels of the glass in our DFT code, once with HSE06 and twice with dielectric-dependent PBE0, 6 runs (107 atoms): 476 to 722 s each on 16 vCPUs (AMD EPYC, Intel Xeon).", "melt and quench of the insulator on the channel with PET-MAD, 10 runs (272 atoms): 1,197 to 1,606 s each on 16 vCPUs (AMD EPYC).", "r²SCAN relaxation of the stack in our DFT code, 10 runs (368 atoms): 251 to 639 s each on 16 vCPUs (Intel Xeon)."]}